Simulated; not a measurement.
{"formula": "BaRhCuZn", "space_group": "R3m", "property": "orbital make-up of the electronic states", "method": {"name": "r²SCAN, with Löwdin's projections of the states", "program": "our DFT code", "known_error": "In our tests on 61 crystals, our DFT code and VASP agreed within 0.05 eV on a centre and 1 point on a share nine times in ten, but another choice of orbitals often changes a share by 10 to 60% of itself, and typically moves a centre by 0.1 eV, or by 0.3 for an early metal's d and 0.7 for a metal's p."}, "notes": ["Our DFT code projects the states on free atoms' orbitals, made orthogonal by Löwdin's method, and our own script averages over energy, so counts and shares are approximate.", "A shell's centre is the mean energy of the middle 80% of its filled states, over all its element's atoms, and its marks are the means around their 10% and 90% points. Its count includes its share of the bonds, so a formally empty shell has one too.", "In our tests against measurement (in arXiv:1505.05245 and arXiv:2007.11150), r²SCAN put the d states of Zn and Cd 1.6 to 3.2 eV too high.", "Energies are from the Fermi level, and states are counted down to −12 eV, or −17 for Ba 5p and Zn 3d. A shell may have gaps between its marks, so its centre is a mean and needn't be a level. Weight in a distant band can pull a mark far out, and the centre too.", "Densities of states are of both spins, and are converged to about 5%, except beside narrow peaks and in dips. Those at the Fermi level are averaged over about 0.1 eV, so beside a steep edge they take in its tail.", "The rest of the states lies in shells that aren't named, such as most elements' outer s, or in no orbital, as between the atoms. Most metals' empty p shells aren't projected on, so their neighbours' counts and shares take in part of that weight.", "The empty d shell of Ba is projected on for the shares, and not for the counts.", "The d shell of Ba is wide enough to take in part of the neighbours' states, so its weight at the Fermi level can be too high.", "These states are calculated without spin–orbit coupling, which would split Ba 5p."], "values": {"filled_shells": {"Ba 5p": {"electrons_per_atom": 6.0, "centre_eV": -13.88, "lower_mark_eV": -14.1, "upper_mark_eV": -13.7}, "Rh 4d": {"electrons_per_atom": 8.9, "centre_eV": -1.98, "lower_mark_eV": -3.9, "upper_mark_eV": -0.9}, "Cu 3d": {"electrons_per_atom": 9.8, "centre_eV": -3.0, "lower_mark_eV": -3.7, "upper_mark_eV": -1.8}, "Zn 3d": {"electrons_per_atom": 10.0, "centre_eV": -7.21, "lower_mark_eV": -7.4, "upper_mark_eV": -7.0}}, "states_at_the_fermi_level_per_eV_per_atom": 0.48, "mean_states_per_eV_per_atom_in_ranges_from_the_fermi_level": {"−1.5 to 0 eV": 0.85, "−0.3 to 0 eV": 0.5, "0 to 0.3 eV": 0.45, "0 to 1.5 eV": 0.56}, "shares_at_the_fermi_level_percent": {"Rh 4d": 30, "Ba 5d": 26, "Cu 3d": 6, "Zn 3d": 1, "the rest": 37}, "states_at_the_fermi_level_per_eV_per_atom_of_its_element": {"Ba 5d": 0.51, "Rh 4d": 0.58, "Cu 3d": 0.11, "Zn 3d": 0.016}}, "structure": {"cell": {"a": 4.357, "c": 16.468}, "sites": [["Ba", "3a", 0, 0, 0], ["Rh", "3a", 0, 0, 0.1861], ["Cu", "3a", 0, 0, 0.8163], ["Zn", "3a", 0, 0, 0.5056]], "relaxed_in": "r²SCAN", "starting_structure": "a calculated one from the Alexandria database"}, "ground_state": {"method": "r²SCAN", "program": "our DFT code", "energy_above_hull_meV_per_atom": 13, "magnetic_order": "none"}, "notes_on_the_results": {"notes": ["Within 1.5 eV of the Fermi level the density of states, per eV and atom and averaged over about 0.1 eV, is highest (2.46) at the lower end of that range. Within 1.5 eV of the Fermi level it is lowest (0.40) at −0.60 eV."]}, "run_times": {"this_property": ["Our DFT code, r²SCAN single point with density of states, 2 runs (4 atoms, 10×10×10 k-mesh, 18×18×18 k-mesh for the density of states): 21 s each on 16 vCPUs (AMD EPYC).", "Of these, the runs added for the analysis of the shells (methods run: r²SCAN) used 5.6 vCPU-minutes.", "Of these, the runs added for the analysis of the Fermi level (methods run: r²SCAN) used 5.6 vCPU-minutes.", "A calculation may also rest on runs that weren't added for it."]}}